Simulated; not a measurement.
{"material": "amorphous Al₅₇Si₄₃ oxide", "nominal_atomic_percent": {"Al": 20.99, "O": 63.17, "Si": 15.84}, "how_its_cells_were_made": "The learned potential PET-MAD-S 1.6 cooled 6 melts of about 101 atoms (starting temperature 3700 to 4400 K) at 82 to 97 K/ps, with its pressure corrected to DFT's, to 45% of their starting temperature, and then to 300 K in a few ps. VASP, in r²SCAN+rVV10 without spin, then relaxed each glass's atoms and volume at 0 K. Springs kept the hot anions from pairing. So fast a quench leaves more disorder than a real glass has, and the composition may really crystallise or unmix.", "cell": "Number 4 of 6. One cell's values scatter about the glass's.", "atoms_in_the_cell": {"Al": 20, "O": 62, "Si": 16}, "structure": {"method": "A learned potential's quench, last relaxed in r²SCAN+rVV10 by our DFT code.", "cubic_cell_side_angstrom": 10.705, "positions_angstrom": {"Al": [[8.19, 9.16, 9.51], [5.62, 8.99, 3.44], [9.91, 1.87, 1.14], [3.21, 8.35, 7.09], [6.45, 8.79, 0.88], [8.18, 8.12, 4.78], [2.77, 3.74, 4.11], [7.36, 2.92, 2.16], [3.39, 4.24, 7.33], [6.46, 0.8, 8.38], [9.26, 9.64, 1.89], [3.21, 8.82, 1.48], [2.02, 1.83, 7.89], [0.23, 3.82, 3.52], [5.45, 3.98, 5.6], [6.95, 5.79, 2.02], [8.82, 0.5, 4.0], [4.07, 1.91, 9.63], [8.95, 10.34, 6.83], [5.98, 0.85, 2.81]], "O": [[5.72, 4.79, 1.31], [8.45, 5.5, 1.14], [3.65, 3.77, 2.69], [5.44, 0.9, 9.74], [8.09, 9.5, 0.56], [0.25, 5.97, 0.69], [2.44, 5.66, 7.54], [5.64, 2.33, 1.95], [10.58, 10.37, 7.59], [1.2, 9.47, 9.7], [9.74, 0.58, 2.36], [7.55, 1.51, 3.25], [0.37, 1.08, 0.13], [7.44, 4.19, 5.96], [6.44, 6.85, 7.04], [8.33, 6.4, 4.55], [5.59, 0.24, 6.97], [3.6, 2.67, 8.07], [1.79, 10.59, 3.99], [5.86, 10.04, 1.98], [1.54, 5.04, 3.92], [3.11, 9.62, 5.94], [3.99, 8.58, 8.59], [6.54, 8.44, 9.76], [4.04, 7.22, 6.07], [5.14, 4.63, 7.34], [9.41, 3.47, 7.56], [10.65, 5.68, 8.31], [3.8, 8.96, 3.25], [8.91, 8.77, 6.15], [1.84, 7.88, 4.46], [4.59, 8.29, 0.46], [5.59, 5.55, 4.78], [10.45, 3.62, 1.85], [5.59, 10.67, 4.3], [7.42, 4.9, 8.52], [1.31, 7.98, 7.63], [8.35, 2.52, 0.85], [8.46, 9.4, 3.5], [2.13, 7.49, 1.62], [10.22, 0.83, 5.01], [7.83, 0.53, 5.63], [3.91, 3.15, 0.12], [9.98, 3.95, 10.1], [5.73, 2.32, 5.18], [7.94, 10.48, 8.38], [1.37, 2.53, 4.01], [10.49, 8.61, 1.35], [7.4, 4.38, 3.23], [7.03, 2.36, 7.84], [10.67, 6.77, 3.13], [3.58, 3.87, 5.6], [6.52, 7.53, 2.18], [0.41, 6.28, 5.84], [9.62, 4.03, 4.56], [9.63, 8.34, 9.02], [1.13, 3.27, 8.27], [2.5, 0.95, 9.39], [2.59, 10.36, 1.0], [5.2, 6.31, 9.35], [6.29, 8.13, 4.82], [1.81, 1.35, 6.27]], "Si": [[0.24, 9.08, 8.47], [0.55, 7.25, 1.63], [2.65, 9.29, 4.45], [5.54, 6.9, 5.66], [0.97, 6.55, 4.36], [7.84, 3.66, 7.52], [8.23, 4.82, 4.61], [6.08, 5.71, 8.14], [1.1, 1.08, 4.88], [9.84, 4.81, 0.75], [4.64, 3.59, 1.45], [4.97, 7.9, 9.61], [10.51, 4.07, 8.58], [1.61, 0.11, 10.51], [6.17, 0.82, 5.62], [1.01, 6.35, 7.34]]}}, "density": {"method": "The volume that VASP's r²SCAN+rVV10 gave after the learned potential's quench.", "known_error": "It was 4% from the measured density (root mean square) in 45 oxide glasses and dense films.", "g_per_cm3": 2.68}, "thermal_conductivity": {"method": "Calculated by the harmonic theory of Allen and Feldman, in r²SCAN+rVV10 without spin, by our plane-wave PAW DFT code. That relaxed the cell's atoms again at its volume, to 0.003 eV/Å, and found its force constants by perturbation theory, at 500 eV and Γ. They were interpolated to 4×4×4 wavevectors, with the long-ranged forces of the Born charges. A mode's diffusivity sums its couplings to the others by the heat flux, and we gave that sum's delta function a Gaussian's standard deviation of 1.5 meV, which is four spacings of the lower half of the modes. The modes have Bose–Einstein statistics, and the structure is frozen at every temperature. Anharmonicity, the long free paths of sound waves, any electrons' heat and a film's interfaces are left out.", "known_error": "It usually reads low, and it failed its check on films. For about 55 bulk oxide glasses at room temperature, it gave a median 0.8 of the measured value, and 0.65 to 1.1 for eight in ten. About a quarter of those were measured as diffusivities, which we multiplied by our own heat capacities. For 19 oxide and nitride films the median was 0.8 too, but that range was 0.5 to 1.6, and it predicted the changes between one laboratory's films no better than assuming none. In–Zn and In–Ga–Zn oxides read 0.45 to 0.75, and no oxide of Hf or Zr could be checked. Other temperatures are nearly unchecked, and the cold values can be much lower still, as Si₃N₄'s was at 100 K.", "at_300_k_w_per_m_k": 1.12, "along_x_y_and_z_at_300_k_w_per_m_k": [1.08, 1.18, 1.1], "by_temperature_w_per_m_k": {"100 K": 0.501, "150 K": 0.735, "200 K": 0.904, "250 K": 1.03, "300 K": 1.12, "400 K": 1.24, "500 K": 1.31, "600 K": 1.36}}, "dielectric_response": {"method": "Perturbation theory in r²SCAN+rVV10 by our DFT code, on a shifted 2×2×2 mesh, with the ions' part from the harmonic modes at Γ. One soft mode can dominate that part in a cell.", "known_error": "These weren't themselves checked against measurements. In 356 oxide cells both constants were a median 2% above those of a method in VASP, whose static constant erred by about 25% against measured oxides. That one was 1.6 to 1.8 times too high for five of nine films with much La or Zr, and only 0.4 to 0.6 of the four highest measured constants, those of Nb₂O₅, SrTa₂O₆, LaLuO₃ and a bismuth borate.", "electronic_dielectric_constant": 2.48, "static_dielectric_constant": 6.24, "mean_born_charges_e": {"Al": 2.71, "O": -1.7, "Si": 3.2}}, "run_times": ["r²SCAN+rVV10 relaxation, perturbation theory with a field and Allen–Feldman sums in our DFT code (98 atoms): 436 s on 16 vCPUs (AMD EPYC)."]}